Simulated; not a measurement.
{"formula": "Ti3NiAl2O", "space_group": "Fd-3m", "property": "relaxed structure and formation energy", "method": {"name": "r²SCAN", "program": "dft", "known_error": "On alloys and other crystals with few anions or none in our tests, it missed measured formation enthalpies by 0.05 eV per atom and volumes by 1.5% on average. Its competing phases and elements may have used one too. Put on one zero, their energies agreed within 0.13 meV per atom in nine of ten, but about one magnetic run in fifty ended in another state."}, "notes": ["A learned potential took the relaxation's first steps, and DFT finished it. No distortion of lower symmetry was looked for, except any that an order of spins or orbitals brings, so the crystal may be unstable against one.", "The hull is built from a list of measured and predicted phases of these elements, in the same method. Most of those were relaxed by a learned potential and then loosely by DFT, which in a few left the potential's cell as it was.", "In our tests the cohesive energies of 22 transition metals missed by 0.4 eV per atom on average, and a compound carries its elements' errors in proportion.", "The states at the Fermi level are averaged over about 0.1 eV.", "Our list of phases has no other structure of this formula, so none was compared."], "structure": {"origin_choice": 2, "cell": {"a": 11.32}, "sites": [["Ti", "48f", 0.4395, 0.125, 0.125], ["Ni", "16c", 0, 0, 0], ["Al", "32e", 0.2076, 0.2076, 0.2076], ["O", "16d", 0.5, 0.5, 0.5]], "relaxed_in": "r²SCAN", "before_relaxation": {"source": "a measured one from the Crystallography Open Database", "space_group": "Fd-3m", "origin_choice": 2, "cell": {"a": 11.38}, "sites": [["Ti", "48f", 0.4369, 0.125, 0.125], ["Ni", "16c", 0, 0, 0], ["Al", "32e", 0.2087, 0.2087, 0.2087], ["O", "16d", 0.5, 0.5, 0.5]]}}, "values": {"formation_energy_eV_per_atom": -1.253, "energy_above_hull_meV_per_atom": 0, "cohesive_energy_eV_per_atom": 5.36, "band_gap_eV": 0.0, "states_at_fermi_level_per_eV_per_atom": 0.52, "unenhanced_sommerfeld_coefficient_mJ_per_K2_per_mol_of_atoms": 1.22, "density_g_per_cm3": 4.99, "volume_Å3_per_atom": 12.95, "magnetic_order": "none", "dimensions_of_bonding": 3, "is_polar": false, "nearest_neighbours_Å": {"Ti–O": 2.11, "Ni–Al": 2.45}, "neighbours": {"Ti": "2 O at 2.11 Å (142° apart), 4 Al (2 at 2.69 and 2 at 2.94 Å), 2 Ni at 2.93 Å and 8 Ti (4 at 2.97 and 4 at 3.01 Å)", "Ni": "6 Al at 2.45 Å and 6 Ti at 2.93 Å [icosahedron]", "Al": "3 Ni at 2.45 Å, 3 Al at 2.65 Å and 6 Ti (3 at 2.69 and 3 at 2.94 Å)", "O": "6 Ti at 2.11 Å [OTi₆ octahedron]"}, "lowest_mixture_of_other_formulas": [{"formula": "Ti3Al2O", "space_group": "P4_132", "share_of_atoms": 0.643, "formation_energy_eV_per_atom": -1.285, "structure_is_from": "Alexandria"}, {"formula": "Ni2TiAl", "space_group": "Fm-3m", "share_of_atoms": 0.286, "formation_energy_eV_per_atom": -0.636, "structure_is_from": "the Materials Project"}, {"formula": "TiO", "space_group": "P-62m", "share_of_atoms": 0.071, "formation_energy_eV_per_atom": -2.804, "structure_is_from": "the Materials Project"}], "energy_above_that_mixture_meV_per_atom": -45}, "measured": ["Measured at an unlisted temperature: a = 11.380 Å (Huneau et al., Journal of Solid State Chemistry 155, 71, 2000; COD 1526408). The relaxed volume is 1.6% smaller. In the measured cell, the relaxed fractional coordinates put every atom within 0.03 Å of its measured place.", "Measured: volume 13.16 Å³/atom (diffraction)."], "notes_on_the_results": {"notes": ["The formation energy is relative to ω-Ti (lower in r²SCAN than its usual form), ferromagnetic fcc Ni, fcc Al and O₂ molecules.", "The relaxed crystal is itself among the listed phases, one from the Materials Project, and the Materials Project or the COD lists a sample in its space group.", "No lower state came from starting with parallel or opposed spins. The first, coarse run had moments, which died in the relaxation."]}, "run_times": {"relaxation_and_ground_state": ["r²SCAN single point, 4 runs (28 atoms): from 8 s (5×5×5 k-mesh, light settings) to 21 s (6×6×6 k-mesh) on 4 vCPUs, summing to 53 s.", "r²SCAN single point, 9 runs (spin-polarised, light settings): from 8 s (28 atoms, 5×5×5 k-mesh) to 66 s (56 atoms, 64 k-points) on 16 vCPUs (AMD EPYC), summing to 2.7 min.", "r²SCAN relaxation, 2 runs (28 atoms, 5×5×5 k-mesh, spin-polarised, 6 steps): 14 to 17 s each on 16 vCPUs (AMD EPYC).", "r²SCAN single point with band energies (28 atoms, 5×5×5 k-mesh, bands at 29 k-points): 10 s on 16 vCPUs (AMD EPYC).", "Together these used 58 vCPU-minutes."]}}